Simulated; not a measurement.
{"formula": "Sr2HfZrO6", "space_group": "Fm-3m", "property": "effective masses", "method": {"name": "r²SCAN without spin–orbit coupling or phonons, as the bare bands' conductivity masses, averaged over each edge's carriers at 300 K", "program": "The DFT code and BoltzTraP2 26.3.1", "known_error": "In our tests against HSE06 with spin–orbit coupling, r²SCAN's mean masses were 8% off for the electrons of 12 semiconductors and 13% off for the holes of nine, which were mostly too light."}, "notes": ["The distance to the next band is the least at one k-point, among the states within 0.1 eV of the edge.", "The remaining notes are on the crystal's structure and ground state.", "The gap in r²SCAN is typically 20 to 30% too narrow, by our tests."], "structure": {"cell": {"a": 8.265}, "sites": [["Sr", "8c", 0.25, 0.25, 0.25], ["Hf", "4a", 0, 0, 0], ["Zr", "4b", 0.5, 0.5, 0.5], ["O", "24e", 0.2491, 0, 0]], "relaxed_in": "r²SCAN", "starting_structure": "a calculated one from the Materials Project"}, "values": {"electron_mass_mₑ": 0.54, "electron_density_of_states_mass_mₑ": 1.4, "effective_density_of_conduction_states_at_300_K_per_cm3": 4.3e+19, "conduction_bottom_at": "Γ", "distance_to_the_next_conduction_band_eV": 0.0, "hole_mass_mₑ": 2.0, "hole_density_of_states_mass_mₑ": 5.9, "effective_density_of_valence_states_at_300_K_per_cm3": 3.6e+20, "valence_top_at": "Γ", "distance_to_the_next_valence_band_eV": 0.0}, "ground_state": {"method": "r²SCAN", "program": "dft", "energy_above_hull_meV_per_atom": 45, "magnetic_order": "none"}, "notes_on_the_results": {"notes": ["Three bands meet at the conduction bottom.", "Three bands meet at the valence top.", "The remaining notes are on the crystal's structure and ground state.", "Another structure of this formula, one from our own calculations in space group P2_1/c, lies 45 meV per atom below the crystal."]}, "run_times": {"this_property": ["r²SCAN single point with band energies, 4 runs (10 atoms, 4×4×4 k-mesh): from 10 s (bands at 20 k-points) to 18 s (bands at 152 k-points) on 4 vCPUs (AMD EPYC), summing to 57 s.", "r²SCAN single point with band energies, 2 runs (10 atoms, 4×4×4 k-mesh, bands at 320 k-points): 8 to 14 s each on 16 vCPUs (AMD EPYC).", "BoltzTraP2, band interpolation and Boltzmann transport (10 atoms, 9 bands, 331 irreducible k-points): 19 s on 4 vCPUs (Intel Xeon).", "Together these used 11 vCPU-minutes."]}}